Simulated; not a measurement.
{"formula": "MgCd3O4", "space_group": "Pmmm", "property": "relaxed structure and formation energy", "method": {"name": "r²SCAN", "program": "dft", "known_error": "On oxides and halides in our tests, it missed measured formation enthalpies by 0.07 eV per atom and volumes by 1% on average. Its competing phases and elements may have used any of our builds. Put on one zero, their energies agreed within 0.13 meV per atom in nine of ten, but about one magnetic run in fifty ended in another state."}, "notes": ["A learned potential took the relaxation's first steps, and DFT finished it. No distortion of lower symmetry was looked for, except any that an order of spins or orbitals brings, so the crystal may be unstable against one.", "The hull is built from a list of measured and predicted phases of these elements, in the same method. Most of those were relaxed by a learned potential and then loosely by DFT, which in a few left the potential's cell as it was.", "A label such as Cd1 counts that element's sites, in the structure's order.", "The formation energy is relative to hcp Mg, hcp Cd and O₂ molecules.", "The gap of an oxide of Zn, Cd, In or tetravalent Sn in r²SCAN is often half the real one."], "caution": "Some of these results are doubtful; see the notes after them.", "values": {"formation_energy_eV_per_atom": -1.62, "energy_above_hull_meV_per_atom": 66, "cohesive_energy_eV_per_atom": 3.66, "band_gap_eV": 0.48, "gap_is_direct": false, "least_direct_gap_eV": 0.6, "density_g_per_cm3": 7.22, "volume_Å3_per_atom": 12.23, "magnetic_order": "none", "dimensions_of_bonding": 3, "is_polar": false, "nearest_neighbours_Å": {"Mg–O": 2.19, "Cd–O": 2.28}, "neighbours": {"Mg": "6 O (4 at 2.19 and 2 at 2.31 Å) [MgO₆ octahedron, angles 85 to 95°]", "Cd1": "6 O (2 at 2.31 and 4 at 2.42 Å) [CdO₆ octahedron, angles 84 to 96°]", "Cd2": "6 O (2 at 2.28, 2 at 2.31 and 2 at 2.33 Å) [CdO₆ octahedron]", "O1": "4 Cd at 2.28 Å and 2 Mg at 2.31 Å", "O2": "6 Cd (2 at 2.31 and 4 at 2.33 Å)", "O3": "2 Mg at 2.19 Å and 4 Cd (2 at 2.31 and 2 at 2.42 Å)"}, "shortest_distances_of_other_pairs_Å": {"Cd–Cd": 3.21, "Mg–Mg": 3.23, "Mg–Cd": 3.24}, "lowest_mixture_of_other_formulas": [{"formula": "CdO", "space_group": "Fm-3m", "share_of_atoms": 0.75, "formation_energy_eV_per_atom": -1.257, "structure_is_from": "the Materials Project"}, {"formula": "MgO", "space_group": "Fm-3m", "share_of_atoms": 0.25, "formation_energy_eV_per_atom": -2.973, "structure_is_from": "the Materials Project"}], "energy_above_that_mixture_meV_per_atom": 66}, "structure": {"cell": {"a": 3.233, "b": 4.614, "c": 6.56}, "sites": [["Mg", "1a", 0, 0, 0], ["Cd", "1c", 0, 0, 0.5], ["Cd", "2t", 0.5, 0.5, 0.2448], ["O", "1e", 0, 0.5, 0], ["O", "1g", 0, 0.5, 0.5], ["O", "2s", 0.5, 0, 0.2247]], "relaxed_in": "r²SCAN", "before_relaxation": {"source": "a calculated one from the Open Quantum Materials Database", "space_group": "Pmmm", "cell": {"a": 3.244, "b": 4.629, "c": 6.571}, "sites": [["Mg", "1a", 0, 0, 0], ["Cd", "1c", 0, 0, 0.5], ["Cd", "2t", 0.5, 0.5, 0.2446], ["O", "1e", 0, 0.5, 0], ["O", "1g", 0, 0.5, 0.5], ["O", "2s", 0.5, 0, 0.2215]]}}, "notes_on_the_results": {"notes": ["With a gap as narrow as this crystal's, r²SCAN can put the wrong valley lowest, as it does in Ge.", "Through its 6 O, Mg shares edges with 2 Mg and 10 Cd, and corners with 2 Mg (Mg–O–Mg 180°) and 4 Cd. Through its 6 O, Cd1 shares edges with 2 Mg and 10 Cd, and corners with 4 Mg and 2 Cd (Cd–O–Cd 180°). Through its 6 O, Cd2 shares edges with 4 Mg and 8 Cd, and corners with 6 Cd (Cd–O–Cd 173 to 180°).", "Another structure of this formula, one built by analogy with a form of CaCd₃O₄, in space group Cmmm, lies 5 meV per atom below the crystal, which counts as a tie, and has nearly the same volume.", "No moments survive from a start with parallel spins.", "The band gap is indirect, from the zone-boundary point k = (0, 0.5, 0) to Γ. The least direct gap lies at Γ. Here k is in the reciprocal axes of the conventional cell."]}, "run_times": {"relaxation_and_ground_state": ["The learned potential PET-MAD, first guess at the structure, which DFT may not use (8 atoms): 13 s on 4 vCPUs (Intel Xeon).", "r²SCAN single point, 3 runs (8 atoms): from 8 s (96 k-points, spin-polarised) to 11 s (384 k-points) on 4 vCPUs (AMD EPYC), summing to 29 s.", "r²SCAN relaxation (8 atoms, 200 k-points, 5 steps): 12 s on 4 vCPUs (AMD EPYC).", "r²SCAN single point with band energies, 2 runs (8 atoms, 240 k-points): 9 s (bands at 20 k-points) and 16 s (bands at 231 k-points) on 4 vCPUs (AMD EPYC).", "Together these used 5.3 vCPU-minutes."]}}